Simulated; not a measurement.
{"formula": "AuScSnSeS2", "space_group": "Cmcm", "property": "elastic stiffness", "method": {"name": "r²SCAN, from the stresses under strains of about 1% with the atoms relaxed, at 0 K", "program": "our DFT code", "known_error": "In our tests of r²SCAN on semiconductors and insulators without moments, the bulk modulus was typically 6% from the measured one (167 crystals), and the shear modulus 4%, mostly too high (57). The strained cells have tetrahedra with Blöchl's correction."}, "notes": ["The constants are the independent ones, in Voigt's notation, with x along a and y in the plane of a and b.", "The first three moduli are a polycrystal's, as Hill's means of Reuss's and Voigt's bounds, and they give the sound speeds and the Debye temperature. The hydrostatic bulk modulus is a single crystal's, in the limit of zero pressure. The minimum conductivity is Cahill's estimate of what vibrations alone would carry in the same solid fully disordered, at high temperature, and isn't the crystal's.", "An elastically stable crystal can still have unstable vibrations.", "The values leave out spin–orbit coupling."], "caution": "Some of these results are doubtful; see the notes after them.", "structure": {"cell": {"a": 3.881, "b": 14.082, "c": 10.241}, "sites": [["Au", "4c", 0, 0.3474, 0.25], ["Sc", "4a", 0, 0, 0], ["Sn", "4c", 0, 0.6922, 0.25], ["Se", "4c", 0, 0.0521, 0.25], ["S", "8f", 0, 0.3757, 0.0234]], "relaxed_in": "r²SCAN", "starting_structure": "a calculated one from the Open Quantum Materials Database"}, "values": {"bulk_modulus_GPa": 50.8, "shear_modulus_GPa": 23.6, "young_modulus_GPa": 61.3, "poisson_ratio": 0.3, "elastically_stable": true, "elastic_constants_GPa": {"C11": 85.5, "C12": 30.9, "C13": 30.6, "C22": 60.4, "C23": 27.9, "C33": 166, "C44": 9.0, "C55": 23.9, "C66": 31.3}, "density_g_per_cm3": 5.98, "hydrostatic_bulk_modulus_GPa": 47.2, "bulk_modulus_bounds_GPa": [47.2, 54.5], "shear_modulus_bounds_GPa": [19.5, 27.7], "universal_anisotropy_index": 2.2, "bulk_over_shear_modulus": 2.16, "young_moduli_along_x_y_z_GPa": [67.9, 47.4, 149], "linear_compressibilities_along_x_y_z_per_TPa": [6.34, 12.0, 2.84], "longitudinal_sound_speed_km_per_s": 3.71, "transverse_sound_speed_km_per_s": 1.99, "mean_sound_speed_km_per_s": 2.22, "debye_temperature_K": 231, "minimum_lattice_thermal_conductivity_W_per_m_K": 0.52}, "ground_state": {"method": "r²SCAN", "program": "our DFT code", "energy_above_hull_meV_per_atom": 82, "magnetic_order": "none"}, "repeats": [{"of": "small strains", "report": ["VASP relaxed and strained the crystal again, in r²SCAN.", "Elastic constants in GPa (atoms relaxed under strains of about 1%, x along a and y in the plane of a and b): C₁₁ = 86.9, C₁₂ = 32.6, C₁₃ = 30.8, C₂₂ = 62.5, C₂₃ = 28.5, C₃₃ = 164, C₄₄ = 8.9, C₅₅ = 23.8, C₆₆ = 31.2.", "A polycrystal, by Hill's mean: bulk modulus 51.9 GPa, shear modulus 23.5 GPa, Young's modulus 61.2 GPa, Poisson's ratio 0.30. The crystal is so anisotropic that the mean is only a rough guide, since Reuss's and Voigt's bounds put the shear modulus between 19.5 and 27.5 GPa."], "run_times": {"this_calculation": ["The learned potential PET-OMat, finite-difference Hessian to precondition DFT's relaxation, 7 runs (12 atoms): 8 to 10 s each on 4 vCPUs (AMD EPYC), summing to 61 s."]}}], "notes_on_the_results": {"notes": ["The crystal is so anisotropic that its polycrystal's shear modulus, and what follows from that, is only a rough guide.", "The remaining notes are on the crystal's structure and ground state.", "In r²SCAN, a gap as narrow as this crystal's is often half the real one, or less."]}, "run_times": {"this_property": ["Our DFT code, r²SCAN relaxation in a fixed cell for the elastic constants, 6 runs (12 atoms, 2,268 k-points): from 77 s (6 steps) to 2.2 min (5 steps) on 16 vCPUs (AMD EPYC), summing to 11 min."]}}